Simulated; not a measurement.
{"formula": "Ba2EuCmO6", "space_group": "Fm-3m", "property": "magnetic ordering temperature, exchange couplings and magnons", "method": {"name": "r²SCAN+U (U = 5.4 eV on Eu) linear response, with a classical Monte Carlo", "program": "The DFT code and UppASD 6.0.2", "known_error": "Our tests had too few crystals with such spins to give its error."}, "notes": ["These values belong to the calculated collinear order, which may well not be the real one, and another order would have others.", "The spins are turned slightly, with all the electrons free to relax, and the energy is mapped on E = −Σ J e·e over pairs of unit vectors, so a positive J favours parallel spins.", "The response is on a k-mesh of 128 points, with 412 empty bands and a smearing of 0.1 eV.", "The Curie–Weiss temperature is much rougher than an ordering temperature, and can have the wrong sign where couplings compete.", "The model leaves out the spins' dipolar energy, which matters where they order at a few kelvin.", "With a U the couplings and magnons may still be too strong. Classical spins order too low, which can hide that in the temperature.", "The remaining notes are on the crystal's structure and ground state.", "Nearly all the compounds of Cm from which the hull is built are copies of like elements' compounds, so a missing competing phase is likelier than usual.", "r²SCAN puts Eu's filled 4f levels too high, which narrows the gap of a compound of divalent Eu or closes it, and its volume can be 5% too small. It also binds trivalent Eu too weakly, by about 0.6 eV for each Eu atom beyond its usual error, in our test against measurement.", "Beside the open 4f shell of trivalent Ce, Eu or Yb, the gap in r²SCAN usually opens at the 4f levels, and was 4 to 8 times too narrow in our tests on five oxides.", "With spin–orbit coupling a gap in r²SCAN is usually too narrow, so it needn't be nearer the real one than the gap without.", "r²SCAN can choose the wrong magnetic order, or give one to a crystal that really has none."], "caution": "Some of these results are doubtful; see the notes after them.", "structure": {"cell": {"a": 8.758}, "sites": [["Ba", "8c", 0.25, 0.25, 0.25], ["Eu", "4a", 0, 0, 0], ["Cm", "4b", 0.5, 0.5, 0.5], ["O", "24e", 0.2547, 0, 0]], "relaxed_in": "r²SCAN", "starting_structure": "a guess, made by putting other elements into another crystal's structure, with its cell estimated from like compounds, by learned potentials and a fit to DFT's volumes"}, "values": {"curie_temperature_K": null}, "ground_state": {"method": "r²SCAN", "program": "dft", "energy_above_hull_meV_per_atom": 15, "magnetic_order": "ferromagnetic", "kind_of_order_is_decided_in_this_method": false}, "notes_on_the_results": {"notes": ["None of the figures below is given as a value, since its Eu has the moment of the trivalent ion, whose real orbital moment cancels its spin, so that the real crystal may lack the model's spins on Eu.", "Because of the f moments of Cm, none of the figures below is given as a value.", "In this calculation it is an insulator, with a gap of 0.12 eV. That is judged on a k-mesh, between whose points so narrow a gap may close. Its spins are Eu 5.90 and Cm 5.08 μB, with what they induce around them. The moment on O (0.17 μB) counts as induced, and not as a spin. Spin–orbit coupling is left out, and the functional describes the f moments of Cm badly, so what follows may be far from the truth.", "The chief couplings in meV, each with the first atom's number of such neighbours: Eu–Cm +32.6 (4 at 4.38 Å), +6.3 (2 at 4.38 Å); Eu–Eu −2.9 (4 at 8.76 Å), −0.1 (2 at 8.76 Å); Cm–Cm −7.3 (2 at 8.76 Å), +3.3 (4 at 8.76 Å).", "All of one atom's couplings add up to: Eu +130, Cm +141 meV. The model fades them out between 7 and 14 Å, and each sum is of the faded ones, though the chief couplings are given whole. Pairs that the crystal's symmetry relates have different couplings in this order, which no Heisenberg model on a rigid lattice would give. One cause may be that the order strains the cell, so that the pairs' lengths differ from those listed by up to 0.06 Å. The couplings are therefore averaged, and then add up to: Eu +130, Cm +141 meV.", "In the model this order is stable against every small turn, so no spiral, canting or other order lies lower. That is for the averaged couplings. With those that were calculated, a small turn lowers this order's energy.", "In a classical Monte Carlo (UppASD) it orders at 360 K, against 524 K in mean field. The Curie–Weiss temperature is +514 K for these classical spins.", "Magnons, by UppASD's linear spin-wave theory without anisotropy: their band is 105 meV wide, and the stiffness D of ħω = Dq² is 136 meV Å². That is an exchange stiffness A of 3.6 pJ/m.", "With the same couplings, quantum spins that all had one S would have mean-field and Curie–Weiss temperatures (S + 1)/S times as large as these classical ones. But the model's moments differ in size, and if the real spins do too, no such factor holds.", "The remaining notes are on the crystal's structure and ground state.", "Its Eu has a moment of about 6 μB, which marks it as trivalent, or nearly so. The real trivalent ion has no moment in its ground state, since its orbital moment, which is left out here, cancels its spin. r²SCAN also puts its one empty majority-spin 4f level at or just above the Fermi level, which closes any real gap or makes it far too narrow.", "A distortion to a lower symmetry strains the crystal by up to 0.6% and shifts atoms by up to 0.05 Å, which is averaged out in the structure that is given."]}, "run_times": {"this_property": ["r²SCAN+U single point (40 atoms, 32 k-points, spin-polarised, light settings): 35 s on 16 vCPUs (AMD EPYC).", "r²SCAN+U single point with exchange couplings (40 atoms, 128 k-points, spin-polarised): 81 min on 32 vCPUs (Intel Xeon).", "UppASD, classical Heisenberg Monte Carlo temperature scan with the model's ground state and spin waves (8 spins and 584 couplings per cell, supercells of some thousands of spins): 35 s on 16 vCPUs (AMD EPYC).", "Together these used 44 vCPU-hours."]}}